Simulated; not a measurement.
{"material": "amorphous Hf₇₀La₃₀ oxynitride with 31% N", "nominal_atomic_percent": {"Hf": 26.91, "La": 11.53, "N": 19.08, "O": 42.48}, "how_its_cells_were_made": "The learned potential PET-MAD-S 1.6 cooled 6 melts of about 102 atoms (starting temperature 4400 to 4500 K) at 97 to 99 K/ps, with its pressure corrected to DFT's, to 45% of their starting temperature, and then to 300 K in a few ps. VASP, in r²SCAN+rVV10 without spin, then relaxed each glass's atoms and volume at 0 K. Springs kept the hot anions from pairing. So fast a quench leaves more disorder than a real glass has, and the composition may really crystallise or unmix.", "cell": "Number 4 of 6. One cell's values scatter about the glass's.", "atoms_in_the_cell": {"Hf": 26, "La": 12, "N": 18, "O": 43}, "structure": {"method": "A learned potential's quench, last relaxed in r²SCAN+rVV10 by our DFT code.", "cubic_cell_side_angstrom": 11.252, "positions_angstrom": {"Hf": [[0.79, 1.21, 4.15], [5.72, 6.53, 11.07], [8.72, 11.07, 3.42], [8.74, 4.66, 0.0], [6.78, 4.23, 2.58], [3.13, 7.22, 5.76], [6.3, 6.69, 7.67], [11.13, 11.06, 8.86], [4.88, 0.96, 1.64], [8.19, 4.07, 5.76], [9.77, 3.26, 3.04], [9.85, 1.26, 6.43], [6.04, 9.36, 5.41], [8.77, 8.32, 10.52], [1.24, 3.75, 1.53], [5.77, 10.08, 9.48], [1.08, 6.31, 3.54], [0.23, 6.41, 0.07], [0.6, 0.49, 0.8], [7.09, 0.57, 7.26], [3.7, 6.15, 2.07], [6.59, 9.22, 1.71], [8.43, 9.08, 7.41], [10.94, 3.01, 9.71], [6.33, 1.47, 4.46], [10.62, 9.16, 2.15]], "La": [[8.79, 7.16, 4.34], [2.72, 9.14, 10.63], [0.73, 3.87, 6.43], [3.98, 3.74, 4.54], [3.26, 1.55, 10.11], [3.38, 9.61, 3.03], [3.3, 0.19, 6.44], [0.39, 9.36, 5.6], [6.3, 3.39, 8.86], [3.24, 5.45, 9.07], [8.15, 1.02, 0.07], [10.77, 6.69, 8.03]], "N": [[10.02, 11.1, 1.65], [8.54, 9.05, 2.81], [7.17, 7.84, 6.01], [1.54, 6.22, 1.55], [10.43, 0.0, 4.7], [1.36, 10.94, 10.24], [6.32, 9.88, 7.56], [2.93, 7.32, 3.7], [7.31, 10.97, 5.13], [5.68, 5.59, 9.27], [8.14, 2.31, 6.74], [10.78, 4.47, 0.43], [11.08, 7.85, 3.71], [9.09, 11.02, 7.57], [11.15, 1.89, 7.94], [0.41, 2.06, 2.34], [6.86, 5.03, 0.7], [8.49, 4.76, 3.71]], "O": [[5.36, 1.86, 11.22], [1.35, 2.7, 10.95], [5.7, 8.98, 3.46], [7.51, 9.98, 10.76], [3.87, 5.63, 0.06], [7.75, 7.76, 8.82], [2.96, 4.15, 2.53], [6.98, 0.09, 2.08], [8.8, 3.34, 9.81], [3.93, 9.17, 5.7], [1.96, 10.84, 4.47], [1.17, 10.67, 7.38], [4.88, 10.26, 0.9], [5.23, 5.37, 3.19], [9.84, 8.12, 6.39], [5.64, 2.56, 2.71], [9.93, 5.14, 6.36], [4.64, 0.46, 3.83], [3.95, 10.78, 9.12], [4.77, 7.71, 1.36], [2.17, 2.18, 5.36], [1.48, 7.46, 6.79], [4.95, 8.27, 9.86], [8.32, 1.89, 3.74], [6.65, 0.86, 9.2], [7.16, 5.03, 7.14], [4.43, 6.35, 6.95], [5.38, 1.41, 6.35], [7.34, 7.68, 0.54], [10.62, 2.64, 4.97], [10.4, 1.12, 10.5], [10.05, 9.1, 9.07], [10.39, 8.07, 0.53], [2.91, 0.97, 1.26], [8.53, 3.09, 1.41], [9.5, 6.33, 10.2], [1.29, 9.88, 1.58], [3.9, 3.3, 8.63], [0.61, 4.59, 8.72], [0.15, 4.54, 3.26], [6.34, 3.54, 4.91], [2.27, 5.3, 5.28], [1.39, 7.11, 9.87]]}}, "density": {"method": "The volume that VASP's r²SCAN+rVV10 gave after the learned potential's quench.", "known_error": "It was 4% from the measured density (root mean square) in 45 oxide glasses and dense films.", "g_per_cm3": 8.45}, "thermal_conductivity": {"method": "Calculated by the harmonic theory of Allen and Feldman, in r²SCAN+rVV10 without spin, by our plane-wave PAW DFT code. That relaxed the cell's atoms again at its volume, to 0.003 eV/Å, and found its force constants by perturbation theory, at 500 eV and Γ. They were interpolated to 4×4×4 wavevectors, with the long-ranged forces of the Born charges. A mode's diffusivity sums its couplings to the others by the heat flux, and we gave that sum's delta function a Gaussian's standard deviation of 0.97 meV, which is four spacings of the lower half of the modes. The modes have Bose–Einstein statistics, and the structure is frozen at every temperature. Anharmonicity, the long free paths of sound waves, any electrons' heat and a film's interfaces are left out.", "known_error": "It usually reads low, and it failed its check on films. For about 55 bulk oxide glasses at room temperature, it gave a median 0.8 of the measured value, and 0.65 to 1.1 for eight in ten. About a quarter of those were measured as diffusivities, which we multiplied by our own heat capacities. For 19 oxide and nitride films the median was 0.8 too, but that range was 0.5 to 1.6, and it predicted the changes between one laboratory's films no better than assuming none. In–Zn and In–Ga–Zn oxides read 0.45 to 0.75, and no oxide of Hf or Zr could be checked. Other temperatures are nearly unchecked, and the cold values can be much lower still, as Si₃N₄'s was at 100 K.", "cautions": ["Some of these results are doubtful; see the notes after them."], "at_300_k_w_per_m_k": 0.792, "along_x_y_and_z_at_300_k_w_per_m_k": [0.82, 0.812, 0.743], "by_temperature_w_per_m_k": {"100 K": 0.428, "150 K": 0.567, "200 K": 0.668, "250 K": 0.741, "300 K": 0.792, "400 K": 0.854, "500 K": 0.889, "600 K": 0.909}, "notes_on_the_results": {"cautions": ["In this cell, some interpolated modes away from Γ are imaginary, and are left out.", "In this cell, halving or doubling the Gaussian changes the value at 100 K by 10%."]}}, "dielectric_response": {"method": "Perturbation theory in r²SCAN+rVV10 by our DFT code, on a shifted 2×2×2 mesh, with the ions' part from the harmonic modes at Γ. One soft mode can dominate that part in a cell.", "known_error": "These weren't themselves checked against measurements. In 356 oxide cells both constants were a median 2% above those of a method in VASP, whose static constant erred by about 25% against measured oxides. That one was 1.6 to 1.8 times too high for five of nine films with much La or Zr, and only 0.4 to 0.6 of the four highest measured constants, those of Nb₂O₅, SrTa₂O₆, LaLuO₃ and a bismuth borate.", "electronic_dielectric_constant": 5.12, "static_dielectric_constant": 25.9, "mean_born_charges_e": {"Hf": 4.69, "La": 4.29, "N": -3.27, "O": -2.66}}, "run_times": ["r²SCAN+rVV10 relaxation, perturbation theory with a field and Allen–Feldman sums in our DFT code (99 atoms): 900 s on 16 vCPUs (AMD EPYC)."]}